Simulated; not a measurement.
{"formula": "GeS0.896Se0.104", "space_group": "Pnma", "property": "random alloy", "of": {"alloy": "GeS1-xSex", "x": 0.104}, "method": {"name": "r²SCAN+rVV10 on a special quasirandom cell of 96 atoms, at 0 K and without the entropy of mixing; the gap is HSE06's without spin–orbit coupling, self-consistent on one k-point, plus what a dense mesh adds in the end members, and with degenerate band edges averaged", "program": "The DFT code, and icet 4.0 for the arrangement", "known_error": "In our tests on 150 semiconductors to which it gave 1 to 4 eV, HSE06 missed the measured gap by 0.3 eV on average, and was up to about 1 eV too narrow in ionic ones; in 15 alloys, mostly of tetrahedral semiconductors, its bowing was 0.2 eV off on average."}, "notes": ["A point with no name holds a band edge of an end member, and in the alloy may lie on a valley's slope.", "The distances are means over each shared site's 3 nearest atoms.", "Coordinates of k are in the reciprocal axes of the conventional cell."], "caution": "Some of these results are doubtful; see the notes after them.", "values": {"band_gap_eV": 1.65, "band_gap_with_spin_orbit_eV": 1.64, "gap_type": null, "valence_top_at": "Γ", "conduction_bottom_at": "near k = (0, 0.36, 0)", "least_direct_gap_eV": 1.66, "gaps_to_the_conduction_edge_at_other_points_eV": {"near k = (0, 0.48, 0.09)": 1.72, "near k = (0, 0.38, 0.22)": 1.76}, "bowing_at_this_x_eV": 0.09, "end_members_gaps_in_this_structure_eV": {"GeS": 1.69, "GeSe": 1.36}, "mixing_energy_meV_per_atom": 2.0, "interaction_parameter_eV_per_shared_site": 0.042, "formation_energy_eV_per_atom": -0.271, "density_g_per_cm3": 4.25, "volume_Å3_per_atom": 21.42, "volume_above_vegards_law_percent": 0.4, "mean_nearest_neighbour_distances_Å": {"Ge–S": 2.43, "Ge–Se": 2.54}}, "structure": {"cell": {"a": 10.637, "b": 3.62, "c": 4.449}, "sites": [["Ge", "4c", 0.1249, 0.25, 0.1289], [{"S": 0.896, "Se": 0.104}, "4c", 0.3478, 0.25, 0.9895]], "relaxed_in": "r²SCAN+rVV10", "starting_structure": "one between the relaxed GeS and GeSe, both begun in the structure of GeS, which is a measured one from the Crystallography Open Database"}, "ground_state": {"method": "r²SCAN+rVV10", "program": "dft", "energy_above_hull_meV_per_atom": 23}, "notes_on_the_results": {"notes": ["The direct and indirect gaps are too close to tell which is the smaller.", "The bowing is of the gap from Γ to near k = (0, 0.36, 0), which is 1.69 eV in GeS and 1.43 in GeSe.", "Among measured and predicted phases the hull is of GeS2 (I-42d), Ge and GeSe (R-3m), and lies 21 meV per atom below the end members in this structure, from which the mixing energy is taken.", "The structure is the supercell's average, in GeS's symmetry, and the atoms lie up to 0.11 Å from its sites. A learned potential took the relaxation's first steps, and DFT finished it.", "The formation energy is relative to diamond Ge, orthorhombic S₈ and trigonal Se.", "The GeSe on the hull lies 29 meV per atom below a measured form, which is in space group Pnma (COD 1528768)."]}, "run_times": {"this_property": ["r²SCAN+rVV10 single point, 4 runs (8 atoms): from 9 s (60 k-points, spin-polarised) to 17 s (50 k-points, spin-polarised) on 4 vCPUs, summing to 53 s.", "r²SCAN+rVV10 relaxation, 3 runs (8 atoms): from 16 s (60 k-points, 9 steps) to 27 s (50 k-points, 9 steps) on 4 vCPUs, summing to 67 s.", "r²SCAN+rVV10 relaxation, 2 runs (9 steps): 16 s (8 atoms, 210 k-points) and 3.6 min (96 atoms, 2×2×2 k-mesh) on 16 vCPUs (AMD EPYC).", "r²SCAN+rVV10 single point with band energies, 6 runs (8 atoms): from 5 s (60 k-points, bands at 14 k-points) to 12 s (60 k-points, bands at 84 k-points) on 4 vCPUs, summing to 49 s.", "r²SCAN+rVV10 single point with band energies (96 atoms, 1 k-point, bands at 7 k-points): 67 s on 16 vCPUs (AMD EPYC).", "The learned potential PET-MAD, first guess at the structure, which DFT may not use (8 atoms): 9 s on 4 vCPUs (AMD EPYC).", "The learned potential PET-MAD, relaxations of the shaken end members, with the choice of their supercell (96 atoms): 68 s on 4 vCPUs (AMD EPYC).", "HSE06 single point with band energies, 4 runs (8 atoms, bands at 5 k-points): from 21 s (96 k-points) to 38 s (108 k-points) on 16 vCPUs (AMD EPYC), summing to 1.9 min.", "icet and the learned potential PET-MAD, search for a special quasirandom structure, and its relaxation to start DFT from (96 atoms): 52 s on 4 vCPUs (AMD EPYC).", "r²SCAN+rVV10+SOC single point with band energies, 2 runs (8 atoms, 12 k-points, bands at 5 k-points): 12 to 15 s each on 4 vCPUs (AMD EPYC).", "HSE06 single point with unfolded bands (96 atoms, 1 k-point, bands at 5 k-points): 53 min on 16 vCPUs (AMD EPYC).", "Together these used 16 vCPU-hours.", "Its runs, timed or not, include those on its pure end members."]}}